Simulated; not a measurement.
{"formula": "Mg3Ga2", "space_group": "Immm", "property": "optical response and colour of a metal", "method": {"name": "r²SCAN", "program": "dft", "known_error": "In our tests on 21 metals, its reflectance near 633 nm missed the measured one by 4 percentage points in the median, but by 19 to 28 in copper, TiN and AuAl₂, and in an earlier test by 38 in VN."}, "notes": ["The spectrum is that of independent particles, without local fields or spin–orbit coupling. The free electrons' damping isn't calculated, but taken as 0.1 eV. The transitions between bands are smeared by 0.1 eV, and their lifetimes, which would smooth peaks and dips, are left out.", "A reflectance is a flat surface's at normal incidence, and the colour is that of its mirror reflection in daylight. They and ε are means over polarisations. The film is free-standing and has that mean ε, and the sunlight is AM1.5G. The sphere is far smaller than the wavelength, and a value for a range is a mean over photon energy.", "The lowest plasmon is taken as the first energy at which ε₁ rises through zero with an ε₂ under 2, or under 5 if that zero is sharp. The strongest peak of energy loss can lie far higher. Over 8 eV ε₁ often grazes zero, so the plasmon can be many eV wide, and another zero could have counted. Its energy hasn't been tested against measurement."], "structure": {"cell": {"a": 4.371, "b": 5.787, "c": 7.918}, "sites": [["Mg", "2a", 0, 0, 0], ["Mg", "4j", 0.5, 0, 0.3027], ["Ga", "4h", 0, 0.2197, 0.5]], "relaxed_in": "r²SCAN", "starting_structure": "a calculated one from the Alexandria database"}, "values": {"unscreened_plasma_energy_of_free_electrons_eV": 7.33, "least_unscreened_plasma_energy_over_polarisations_eV": 5.86, "polarisation_of_plasmon_and_onset": "along b", "lowest_plasmon_eV": 12.71, "interband_onset_eV": null, "reflectance_percent": {"450 nm": 79, "550 nm": 77, "633 nm": 69, "650 nm": 67}, "permittivity_at_633_nm": {"ε1": -2.0, "ε2": 39}, "interband_ε2": {"0.5 eV": 48, "0.75 eV": 20, "1 eV": 19, "1.25 eV": 13, "1.5 eV": 21, "2 eV": 42, "3 eV": 9.6, "5 eV": 2.3}, "plasmonic_quality_−ε1/ε2_at_633_nm": 0.05, "colour_CIELAB": {"L*": 90, "a*": -4, "b*": -3, "C*": 5}, "sunlight_absorbed_by_an_opaque_piece_percent": 26, "daylight_through_a_10_nm_film_percent": 9, "width_of_hyperbolic_range_eV": 0.0, "absorption_of_a_small_sphere_in_water_um2_per_um3": {"400 to 700 nm": 7.8, "700 to 1350 nm": 3.8}, "mean_interband_ε2_from_800_to_2500_nm": 21}, "ground_state": {"method": "r²SCAN", "program": "dft", "energy_above_hull_meV_per_atom": 35, "magnetic_order": "none"}, "notes_on_the_results": {"notes": ["The free electrons' plasma energy is 7.33 eV (6.1 along a, 9.5 along b and 5.9 along c). The plasmon is given for light polarised along b, where the crystal conducts best. With the transitions between bands, the lowest plasmon lies at 12.71 eV, where that polarisation's ε₁ rises through zero and ε₂, with the free electrons' part, is 0.08.", "Up to 8 eV, the mean ε₂ of the transitions between bands has a local peak of 44 at 2.1 eV. For light polarised along b, the ε₂ of the transitions between bands is already over 1 at 0.3 eV, the lowest energy that is looked at, so no onset is given. A clear window, in which it stays under 1 just above the plasmon, is looked for only where the plasmon lies under 5 eV.", "At 633 nm, by axis, ε is 26 + 48i along a, −16 + 24i along b and −16 + 45i along c. Depending on the polarisation, it reflects 63% along a, 71% along b and 72% along c, a contrast of 9 points.", "The absorption of a small sphere of it in water has no strong, clear peak between 0.5 and 5 eV, but rises to 104 μm² per μm³ by 5 eV. The sphere's plasmon needs ε₁ near −3.5 and a small ε₂.", "From 1.19 eV to 2.08 eV, ε₁ is negative for one polarisation and positive for another. But to count as hyperbolic it has to be larger in size than ε₂ in both, and no such range is 0.05 eV wide. Within that stretch it comes nearest at 1.88 eV, where ε is 24 + 32i along a, −18 + 21i along b and −11 + 49i along c."]}, "run_times": {"this_property": ["r²SCAN single point with independent-particle optics (5 atoms, 600 k-points, 59 bands, k·p interpolation between the k-points): 73 s on 4 vCPUs (Intel Xeon)."]}}